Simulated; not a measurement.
{"formula": "Y5CuW8O32", "space_group": "C2", "property": "relaxed structure and formation energy", "method": {"name": "r²SCAN", "program": "our DFT code", "known_error": "On oxides and halides in our tests, it missed measured formation enthalpies by 0.07 eV per atom and volumes by 1% on average. Its competing phases and elements may have used any of our builds. Put on one zero, their energies agreed within 0.13 meV per atom in nine of ten, but about one magnetic run in fifty ended in another state."}, "notes": ["A learned potential took the relaxation's first steps, and DFT finished it. No distortion of lower symmetry was looked for, except any that an order of spins or orbitals brings, so the crystal may be unstable against one.", "The values with spin–orbit coupling rest on a further run, with no atom moved. All the others leave it out. In our tests on six compounds, our DFT code and VASP differed by 0.01 eV per atom on average in the coupling's effect on the formation energy.", "The hull is built from a list of measured and predicted phases of these elements, in the same method. Most of those were relaxed by a learned potential and then loosely by DFT, which in a few left the potential's cell as it was.", "In our tests the cohesive energies of 22 transition metals missed by 0.4 eV per atom on average, and a compound carries its elements' errors in proportion.", "A label such as Y1 counts that element's sites, in the structure's order.", "Our list of phases has no other structure of this formula, so none was compared.", "r²SCAN binds monovalent Cu in oxides too weakly against divalent Cu and the metal, by about 0.1 eV for each Cu atom in our test against measurement. So it makes Cu₂O unstable against CuO and Cu, though the real one is stable.", "r²SCAN puts Cu's and Ag's filled d levels too high, so such a compound's gap is typically 0.8 to 1.5 eV too narrow, and can close."], "structure": {"cell": {"a": 19.16, "b": 5.624, "c": 11.405, "beta": 111.24}, "sites": [["Y", "2a", 0, 0, 0], ["Y", "4c", 0.1445, 0.404, 0.2067], ["Y", "4c", 0.1504, 0.0424, 0.7069], ["Cu", "2b", 0, 0.3801, 0.5], ["W", "4c", 0.0563, 0.5203, 0.8334], ["W", "4c", 0.0572, 0.906, 0.3505], ["W", "4c", 0.1858, 0.8474, 0.0332], ["W", "4c", 0.1897, 0.5876, 0.5403], ["O", "4c", 0.012, 0.3334, 0.133], ["O", "4c", 0.0136, 0.5886, 0.6631], ["O", "4c", 0.0174, 0.0792, 0.6348], ["O", "4c", 0.0171, 0.8129, 0.1759], ["O", "4c", 0.099, 0.6102, 0.0159], ["O", "4c", 0.1071, 0.8453, 0.524], ["O", "4c", 0.1165, 0.1209, 0.3259], ["O", "4c", 0.123, 0.3104, 0.8311], ["O", "4c", 0.128, 0.0724, 0.0702], ["O", "4c", 0.1324, 0.6214, 0.3619], ["O", "4c", 0.1319, 0.8034, 0.8544], ["O", "4c", 0.1345, 0.3725, 0.5824], ["O", "4c", 0.229, 0.6992, 0.1872], ["O", "4c", 0.2364, 0.7479, 0.6933], ["O", "4c", 0.2437, 0.8971, 0.4835], ["O", "4c", 0.2471, 0.5428, 0.9874]], "relaxed_in": "r²SCAN", "before_relaxation": {"source": "a guess, made by putting other elements into another crystal's structure, and relaxing or resizing it with learned potentials", "space_group": "C2", "cell": {"a": 19.153, "b": 5.612, "c": 11.387, "beta": 111.19}, "sites": [["Y", "2a", 0, 0, 0], ["Y", "4c", 0.1438, 0.4115, 0.2062], ["Y", "4c", 0.1503, 0.0501, 0.7075], ["Cu", "2b", 0, 0.386, 0.5], ["W", "4c", 0.0556, 0.5263, 0.8328], ["W", "4c", 0.0579, 0.9143, 0.352], ["W", "4c", 0.185, 0.8558, 0.0329], ["W", "4c", 0.1898, 0.5939, 0.5412], ["O", "4c", 0.0122, 0.3368, 0.1336], ["O", "4c", 0.0136, 0.5957, 0.6615], ["O", "4c", 0.0165, 0.0907, 0.633], ["O", "4c", 0.0179, 0.8183, 0.1781], ["O", "4c", 0.0967, 0.62, 0.0151], ["O", "4c", 0.1067, 0.852, 0.5252], ["O", "4c", 0.1172, 0.1286, 0.328], ["O", "4c", 0.1227, 0.3169, 0.832], ["O", "4c", 0.1274, 0.0808, 0.0703], ["O", "4c", 0.1323, 0.6287, 0.3629], ["O", "4c", 0.1318, 0.8092, 0.8544], ["O", "4c", 0.1341, 0.3796, 0.5833], ["O", "4c", 0.2284, 0.7038, 0.186], ["O", "4c", 0.2367, 0.7561, 0.6933], ["O", "4c", 0.2438, 0.9021, 0.4816], ["O", "4c", 0.2474, 0.5497, 0.9861]]}}, "values": {"formation_energy_eV_per_atom": -2.764, "energy_above_hull_meV_per_atom": 0, "cohesive_energy_eV_per_atom": 6.66, "band_gap_eV": 0.9, "gap_is_direct": true, "least_direct_gap_eV": 0.9, "density_g_per_cm3": 7.22, "volume_Å3_per_atom": 12.45, "magnetic_order": "none", "formation_energy_with_spin_orbit_eV_per_atom": -2.754, "band_gap_with_spin_orbit_eV": 0.85, "least_direct_gap_with_spin_orbit_eV": 0.85, "dimensions_of_bonding": 3, "is_polar": true, "nearest_neighbours_Å": {"W–O": 1.75, "Cu–O": 2.13, "Y–O": 2.18}, "neighbours": {"Y1": "8 O (6 at 2.18 to 2.37 and 2 at 2.86 Å)", "Y2 and Y3": "7 O at 2.23 to 2.40 Å", "Cu": "6 O (2 at 2.13, 2 at 2.23 and 2 at 2.40 Å) [CuO₆ octahedron, uneven bonds, angles 81 to 113°]", "W1, W2, W3 and W4": "6 O at 1.75 to 2.24 Å [WO₆ octahedron, uneven bonds, angles 72 to 108°]", "O1, O9, O13 and O14": "1 W at 1.82 to 1.88 Å and 2 Y at 2.32 to 2.40 Å", "O2": "2 W at 1.85 and 2.21 Å and 1 Cu at 2.13 Å", "O3 and O12": "1 W at 1.78 to 1.79 Å, 1 Cu at 2.23 to 2.40 Å and 1 Y at 2.29 to 2.39 Å", "O4, O6, O10 and O11": "2 W at 1.89 to 2.14 Å and 1 Y at 2.18 to 2.28 Å", "O5": "2 W at 2.01 and 2.08 Å (106° apart) and 2 Y at 2.34 and 2.86 Å", "O7 and O8": "1 W at 1.75 Å and 1 Y at 2.26 to 2.28 Å", "O15 and O16": "2 W (1 at 1.76 to 1.77 and 1 at 2.24 Å) (163 to 166° apart)"}, "shortest_distances_of_other_pairs_Å": {"W–W": 3.22, "Y–W": 3.43, "Y–Cu": 3.54, "Cu–W": 3.55, "Y–Y": 3.7}, "lowest_mixture_of_other_formulas": [{"formula": "Y2W3O12", "space_group": "C2/c", "share_of_atoms": 0.924, "formation_energy_eV_per_atom": -2.866, "structure_is_by_analogy": true}, {"formula": "WO3", "space_group": "P-1", "share_of_atoms": 0.043, "formation_energy_eV_per_atom": -2.313, "structure_is_from": "the Materials Project"}, {"formula": "CuO", "space_group": "C2/c", "share_of_atoms": 0.022, "formation_energy_eV_per_atom": -0.771, "structure_is_from": "the Materials Project"}, {"formula": "Cu", "share_of_atoms": 0.011}], "energy_above_that_mixture_meV_per_atom": 0}, "notes_on_the_results": {"notes": ["Through its 8 O, Y1 shares edges with 2 Y and 4 W, and corners with 2 Y and 4 W. Through its 7 O, Y2 shares edges with 2 Y and 1 W, and corners with 1 Y and 7 W. Through its 7 O, Y3 shares edges with 1 Y, 1 Cu and 1 W, and corners with 7 W. Through its 6 O, Cu shares edges with 2 Y, and corners with 8 W. Through its 6 O, each W shares edges with 0 to 2 Y and 1 to 2 W, and corners with 3 to 5 Y, 0 to 2 Cu and 0 to 2 W (W–O–W 163 to 166°).", "The formation energy is relative to hcp Y (ferromagnetic in r²SCAN, unlike the real metal; the moments lower that metal by about 40 meV per Y atom), fcc Cu, bcc W and O₂ molecules.", "The relaxed crystal is itself among the listed phases, one built by analogy with a form of Ho₅CuW₈O₃₂.", "No lower state came from starting with parallel or opposed spins.", "The band gap is direct, at Γ. The valence bands are as high at the zone-boundary point k = (1, 0, −0.5), to within 0.01 eV. Here k is in the reciprocal axes of the conventional cell."]}, "run_times": {"relaxation_and_ground_state": ["The learned potential PET-MAD, first guess at the structure, which DFT may not use (46 atoms): 22 s on 4 vCPUs (AMD EPYC).", "Our DFT code, r²SCAN single point, 6 runs (46 atoms): from 10 s (24 k-points, light settings) to 80 s (80 k-points) on 16 vCPUs, summing to 3.7 min.", "Our DFT code, r²SCAN relaxation (46 atoms, 36 k-points, 8 steps): 43 s on 16 vCPUs (AMD EPYC).", "Our DFT code, r²SCAN single point with band energies, 2 runs (46 atoms, 48 k-points): 60 s (bands at 37 k-points) and 95 s (bands at 86 k-points) on 16 vCPUs (Intel Xeon).", "Our DFT code, r²SCAN+SOC single point with band energies (46 atoms, 24 k-points, bands at 12 k-points): 52 s on 16 vCPUs (AMD EPYC).", "Together these used 2.1 vCPU-hours."]}}